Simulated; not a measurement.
{"formula": "CdFe2O4", "space_group": "Fd-3m", "property": "relaxed structure and formation energy", "method": {"name": "r²SCAN+U (U = 2.5 eV on Fe)", "program": "dft", "known_error": "On oxides and halides with a U in our tests, it missed measured formation enthalpies by 0.03 eV per atom and volumes by 1% on average. Its competing phases and elements may have used any of our builds. Put on one zero, their energies agreed within 0.13 meV per atom in nine of ten, but about one magnetic run in fifty ended in another state."}, "notes": ["A learned potential took the relaxation's first steps, and DFT finished it. No distortion of lower symmetry was looked for, except any that an order of spins or orbitals brings, so the crystal may be unstable against one.", "The hull is built from a list of measured and predicted phases of these elements, in the same method. Most of those were relaxed by a learned potential and then loosely by DFT, which in a few left the potential's cell as it was.", "The energies of the metals with a U, and of O₂, F₂ and Cl₂, each have a shift that is fitted to measured formation enthalpies.", "The formation energy is relative to hcp Cd, Fe's fitted energy and O₂'s fitted energy.", "Its gap is called direct or indirect in the zone of the magnetic cell, which is twice as large as the crystal's primitive cell and folds its bands.", "In our tests on oxides, the gap in r²SCAN with a U missed measured ones by 0.5 eV on average, and was about as often too wide as too narrow.", "r²SCAN+U can choose the wrong magnetic order, or give one to a crystal that really has none."], "caution": "Some of these results are doubtful; see the notes after them.", "values": {"formation_energy_eV_per_atom": -1.581, "energy_above_hull_meV_per_atom": 15, "band_gap_eV": 2.4, "gap_is_direct": false, "least_direct_gap_eV": 2.45, "density_g_per_cm3": 5.75, "volume_Å3_per_atom": 11.89, "magnetic_order": "antiferromagnetic", "kind_of_order_is_decided_in_this_method": true, "net_moment_μB_per_formula_unit": 0.0, "dimensions_of_bonding": 3, "is_polar": false, "nearest_neighbours_Å": {"Fe–O": 2.04, "Cd–O": 2.15}, "neighbours": {"Cd": "4 O at 2.15 Å [CdO₄ tetrahedron]", "Fe": "6 O at 2.04 Å [FeO₆ octahedron, angles 81 to 99°]", "O": "3 Fe at 2.04 Å and 1 Cd at 2.15 Å"}, "shortest_distances_of_other_pairs_Å": {"Fe–Fe": 3.09, "Cd–Fe": 3.62, "Cd–Cd": 3.78}, "lowest_mixture_of_other_formulas": [{"formula": "Fe2O3", "space_group": "R-3c", "share_of_atoms": 0.714, "formation_energy_eV_per_atom": -1.703, "structure_is_from": "the Materials Project"}, {"formula": "CdO", "space_group": "Fm-3m", "share_of_atoms": 0.286, "formation_energy_eV_per_atom": -1.331, "structure_is_from": "the Materials Project"}], "energy_above_that_mixture_meV_per_atom": 15}, "measured": ["Measured: band gap 2.3 eV (n-type electrode).", "Measured: band gap 2.3 eV.", "Measured: band gap 2.3 eV (n-type).", "Measured: density 5.76 g/cm³ (spinel, X-ray density).", "Measured: formation enthalpy -1069.8 kJ/mol, or -1.584 eV/atom.", "Measured: formation enthalpy -1.584 eV/atom.", "Measured: formation enthalpy -1069.8 kJ/mol.", "Measured on CdFe2O4 (alloy, Fd-3m): smallest direct gap 2.1 eV (film, 130 nm, optical absorption)."], "structure": {"origin_choice": 2, "cell": {"a": 8.733}, "sites": [["Cd", "8a", 0.125, 0.125, 0.125], ["Fe", "16d", 0.5, 0.5, 0.5], ["O", "32e", 0.2673, 0.2673, 0.2673]], "relaxed_in": "r²SCAN+U (U = 2.5 eV on Fe)", "before_relaxation": {"source": "a calculated one from the Materials Project", "space_group": "Fd-3m", "origin_choice": 2, "cell": {"a": 8.736}, "sites": [["Cd", "8a", 0.125, 0.125, 0.125], ["Fe", "16d", 0.5, 0.5, 0.5], ["O", "32e", 0.2672, 0.2672, 0.2672]]}}, "notes_on_the_results": {"notes": ["Through its 4 O, Cd shares corners with 12 Fe. Through its 6 O, Fe shares edges with 6 Fe, and corners with 6 Cd.", "No other structure of this formula was found to lie lower.", "The relaxed crystal is itself among the listed phases, one from the Materials Project, and the Materials Project or the COD lists a sample in its space group.", "In its magnetic order, a distortion strains the crystal by up to 0.5%, which is averaged out in the structure that is given.", "Occupations of the d shells' natural orbitals, out of 1 for each spin, with U = 2.5 eV on Fe: Fe, majority 1.00 × 3, 0.99 × 2 and minority 0.27 × 2, 0.08 × 2, 0.07."]}, "run_times": {"relaxation_and_ground_state": ["r²SCAN+U single point, 9 runs: from 6 s (14 atoms, 4×4×4 k-mesh, spin-polarised, light settings) to 14 s (28 atoms, 32 k-points, spin-polarised, light settings) on 4 vCPUs, summing to 89 s.", "r²SCAN+U single point (28 atoms, 108 k-points, spin-polarised): 18 s on 16 vCPUs (Intel Xeon).", "r²SCAN+U relaxation (14 atoms, 4×4×4 k-mesh, spin-polarised, 4 steps): 16 s on 4 vCPUs (AMD EPYC).", "r²SCAN+U relaxation (28 atoms, 36 k-points, spin-polarised, 5 steps): 44 s on 16 vCPUs (Intel Xeon).", "r²SCAN+U single point with band energies, 2 runs (28 atoms, 108 k-points, spin-polarised): 41 s (bands at 43 k-points) and 53 s (bands at 31 k-points) on 16 vCPUs.", "Together these used 49 vCPU-minutes."]}}